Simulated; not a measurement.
{"formula": "Li2NiO3", "space_group": "C2/m", "property": "effective masses", "method": {"name": "r²SCAN+U without spin–orbit coupling or phonons, as the bare bands' conductivity masses, averaged over each edge's carriers at 300 K", "program": "The DFT code and BoltzTraP2 26.3.1", "known_error": "We have no test on the edges of a gap that may lie between d levels, whose masses depend strongly on the functional and the U."}, "notes": ["A carrier's mass is the harmonic mean over directions.", "The distance to the next band is the least at one k-point, among the states within 0.1 eV of the edge.", "Coordinates of k are in the reciprocal axes of the conventional cell.", "The remaining notes are on the crystal's structure and ground state.", "In a compound of low-spin Fe, Co or Ni without moments, the gap in r²SCAN+U can be too wide as well as too narrow."], "caution": "Some of these results are doubtful; see the notes after them.", "structure": {"cell": {"a": 4.838, "b": 8.369, "c": 4.943, "beta": 109.28}, "sites": [["Li", "2a", 0, 0, 0], ["Li", "2d", 0, 0.5, 0.5], ["Li", "4g", 0, 0.3374, 0], ["Ni", "4h", 0, 0.1669, 0.5], ["O", "4i", 0.2185, 0, 0.725], ["O", "8j", 0.2469, 0.1787, 0.2781]], "relaxed_in": "r²SCAN+U (U = 2.4 eV on Ni)", "starting_structure": "a calculated one from the Materials Project"}, "values": {"electron_mass_mₑ": 1.9, "electron_masses_by_direction_mₑ": {"at 9° from [101]": 1.2, "along b": 2.3, "at 10° from [10−1]": 3.7}, "electron_density_of_states_mass_mₑ": 3.1, "effective_density_of_conduction_states_at_300_K_per_cm3": 1.4e+20, "conduction_bottom_at": "near k = (0.15, 1, 0.38)", "distance_to_the_next_conduction_band_eV": 0.06, "hole_mass_mₑ": 2.6, "hole_masses_by_direction_mₑ": {"at 3° from [101]": 1.6, "along b": 2.6, "at 4° from [10−1]": 6.4}, "hole_density_of_states_mass_mₑ": 4.2, "effective_density_of_valence_states_at_300_K_per_cm3": 2.2e+20, "valence_top_at": "near k = (0.25, 1, −0.25)", "distance_to_the_next_valence_band_eV": 0.11}, "ground_state": {"method": "r²SCAN+U", "program": "dft", "energy_above_hull_meV_per_atom": 0, "magnetic_order": "none"}, "notes_on_the_results": {"notes": ["The gap of these bands, 1.65 eV, is well under HSE06's with spin–orbit coupling, 2.88, but HSE06 can overstate the gaps of such compounds, so either may be the nearer."]}, "run_times": {"this_property": ["r²SCAN+U single point with band energies, 5 runs (12 atoms, 448 k-points): from 7 s (bands at 257 k-points) to 14 s (bands at 320 k-points) on 16 vCPUs (AMD EPYC), summing to 51 s.", "r²SCAN+U single point with band energies (12 atoms, 448 k-points, bands at 2 k-points): 19 s on 4 vCPUs (AMD EPYC).", "BoltzTraP2, band interpolation and Boltzmann transport (12 atoms, 6 bands, 669 irreducible k-points): 13 s on 4 vCPUs (Intel Xeon).", "Together these used 16 vCPU-minutes."]}}